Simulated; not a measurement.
{"formula": "Zr4FeSi", "space_group": "P4/mcc", "property": "relaxed structure and formation energy", "method": {"name": "r²SCAN", "program": "dft", "known_error": "On magnetic metals in our tests, it missed measured formation enthalpies by 0.08 eV per atom and volumes by 2% on average. Its competing phases and elements may have used any of our builds. Put on one zero, their energies agreed within 0.13 meV per atom in nine of ten, but about one magnetic run in fifty ended in another state."}, "notes": ["A learned potential took the relaxation's first steps, and DFT finished it. No distortion of lower symmetry was looked for, except any that an order of spins or orbitals brings, so the crystal may be unstable against one.", "The hull is built from a list of measured and predicted phases of these elements, in the same method. Most of those were relaxed by a learned potential and then loosely by DFT, which in a few left the potential's cell as it was.", "In our tests the cohesive energies of 22 transition metals missed by 0.4 eV per atom on average, and a compound carries its elements' errors in proportion.", "The states at the Fermi level are averaged over about 0.1 eV.", "The formation energy is relative to ω-Zr (lower in r²SCAN than its usual form), ferromagnetic bcc Fe and diamond Si.", "Our list of phases has no other structure of this formula, so none was compared.", "r²SCAN puts the magnetic metals Cr, Fe and Co too low in energy beside many of their compounds, so one that has been made can seem unstable, most of all where that element is among its competing phases. In our tests, the formation energies of CoSb, Co₂P, Zr₂Co, HfCo₂, FeGe, FeSi and Cr₃Si lay about 0.1 to 0.2 eV per atom above measured ones, but those of Pt's alloys with Cr or Fe (CrPt₃, FePt, FePt₃ and Fe₃Pt) lay about as far below.", "r²SCAN can give a metal moments that are too large, or that the real one lacks, and can choose the wrong order."], "structure": {"cell": {"a": 6.635, "c": 5.268}, "sites": [["Zr", "8m", 0.1588, 0.3376, 0], ["Fe", "2a", 0, 0, 0.25], ["Si", "2c", 0.5, 0.5, 0.25]], "relaxed_in": "r²SCAN", "before_relaxation": {"source": "a calculated one from the Alexandria database", "space_group": "P4/mcc", "cell": {"a": 6.606, "c": 5.28}, "sites": [["Zr", "8m", 0.1562, 0.3329, 0], ["Fe", "2a", 0, 0, 0.25], ["Si", "2c", 0.5, 0.5, 0.25]]}}, "values": {"formation_energy_eV_per_atom": -0.385, "energy_above_hull_meV_per_atom": 78, "cohesive_energy_eV_per_atom": 5.73, "band_gap_eV": 0.0, "states_at_fermi_level_per_eV_per_atom": 0.58, "unenhanced_sommerfeld_coefficient_mJ_per_K2_per_mol_of_atoms": 1.36, "density_g_per_cm3": 6.43, "volume_Å3_per_atom": 19.32, "magnetic_order": "ferromagnetic", "kind_of_order_is_decided_in_this_method": true, "net_moment_μB_per_formula_unit": 0.83, "dimensions_of_bonding": 3, "is_polar": false, "nearest_neighbours_Å": {"Fe–Fe": 2.63, "Si–Si": 2.63, "Zr–Fe": 2.8}, "neighbours": {"Zr": "2 Fe at 2.80 Å, 2 Si at 2.83 Å and 11 Zr at 3.01 to 3.55 Å", "Fe": "2 Fe at 2.63 Å and 8 Zr at 2.80 Å", "Si": "2 Si at 2.63 Å and 8 Zr at 2.83 Å"}, "lowest_mixture_of_other_formulas": [{"formula": "Zr2Si", "space_group": "I4/mcm", "share_of_atoms": 0.5, "formation_energy_eV_per_atom": -0.827, "structure_is_from": "the Materials Project"}, {"formula": "ZrFe2", "space_group": "Fd-3m", "share_of_atoms": 0.25, "formation_energy_eV_per_atom": -0.199, "structure_is_from": "the Materials Project"}, {"formula": "Zr", "share_of_atoms": 0.25}], "energy_above_that_mixture_meV_per_atom": 78}, "run_times": {"relaxation_and_ground_state": ["The learned potential PET-OMat, first guess at the structure, which DFT may not use (12 atoms): 9 s on 4 vCPUs (AMD EPYC).", "r²SCAN single point, 10 runs (12 atoms): from 11 s (180 k-points, light settings) to 38 s (160 k-points, spin-polarised, light settings) on 4 vCPUs (AMD EPYC), summing to 4.0 min.", "r²SCAN single point, 14 runs (spin-polarised): from 11 s (24 atoms, 90 k-points, light settings) to 84 s (48 atoms, 96 k-points) on 16 vCPUs (AMD EPYC), summing to 6.1 min.", "r²SCAN relaxation, 3 runs (spin-polarised): from 17 s (12 atoms, 160 k-points, 7 steps) to 2.7 min (48 atoms, 96 k-points, 5 steps) on 16 vCPUs (AMD EPYC), summing to 3.5 min.", "r²SCAN single point with band energies (12 atoms, 384 k-points, bands at 118 k-points, spin-polarised): 33 s on 16 vCPUs (Intel Xeon).", "Together these used 3.0 vCPU-hours."]}}